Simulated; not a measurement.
{"formula": "Ba2YTaO6", "space_group": "Fm-3m", "property": "the electronic and static permittivities, Born charges and optical vibrations at Γ", "method": {"name": "the dielectric response, starting from the crystal as relaxed in B3LYP", "program": "our DFT code", "run_in": "B3LYP", "as_run": ["Our DFT code calculated the response to a field and the vibrations at Γ by perturbation theory in B3LYP, for the relaxed crystal."], "by_quantity": ["birefringence: B3LYP, of the electrons alone, at long wavelengths; in size", "refractive index: B3LYP, of the electrons alone, at long wavelengths"], "in_general": "Perturbation theory gives the electronic permittivity and, except in most magnets, the Born charges. Where it can't take the ground state's functional, another stands in. Harmonic vibrations give the ions' part. Against measurements, r²SCAN's electronic permittivity was typically 5% off (HSE06's 2%), at worst 31% high or 66% low, and the top frequency 3%. Across 120 crystals, r²SCAN's static permittivity was typically 4% off below 20, and 21% above. Our DFT code gives the electrons' response and force constants. A repeat uses VASP. Our own scripts take slopes where runs give only forces or Berry phases, impose symmetry and sum rules, find the modes, and apply Gonze and Lee's formulas."}, "notes": ["Our DFT code calculated the response to a field and the vibrations at Γ by perturbation theory in B3LYP, for the relaxed crystal."], "caution": "Some of these results are doubtful; see the notes after them.", "values": {"electronic_permittivity": 4.02, "static_permittivity": null, "refractive_index": 2.004, "birefringence": 0, "lowest_optical_vibration_at_Γ_in_cm⁻¹": -74, "highest_vibration_at_Γ_without_the_longitudinal_shift_in_cm⁻¹": 812, "highest_vibration_at_Γ_with_the_longitudinal_shift_in_cm⁻¹": 812}, "structure": {"cell": {"a": 8.523}, "sites": [["Ba", "8c", 0.25, 0.25, 0.25], ["Y", "4a", 0, 0, 0], ["Ta", "4b", 0.5, 0.5, 0.5], ["O", "24e", 0.2646, 0, 0]], "relaxed_in": "B3LYP", "starting_structure": "a calculated one from the Materials Project"}, "notes_on_the_results": {"notes": ["Electronic permittivity ε∞, with the ions held: 4.02. Well below the gap and above the vibrations, the mean gives a refractive index of 2.004.", "Born charges in e, as means over directions: Ba +2.71, Y +4.55, Ta +6.56, O −2.75 (principal values −4.40, −1.93 and −1.93).", "The static permittivity is too unsure to count as a result. A vibration at Γ is imaginary, at 74i cm⁻¹, so in B3LYP the crystal would distort, unless zero-point motion or heat holds it. The ions' response holds only at a minimum. Moving the atoms along the vibration at 74i cm⁻¹ would lower the space group to I4/m, R-3 or C2/m, or further, depending on how its components are combined. As calculated, the static permittivity would be 49.7.", "Optical vibrations at Γ, without the longitudinal shift, in cm⁻¹: 74i (×3), 82* (×3), 91 (×3), 195 (×3), 205* (×3), 259* (×3), 384 (×3), 519* (×3), 550 (×2), 812. Those marked * are infrared-active. The lowest one's kinetic energy is 100% O, and the highest one's 100% O. With the field that a long polar wave brings, the polar vibrations reach 684 cm⁻¹ at most, so the highest frequency is still the 812 of one that isn't polar."], "on_the_method": {"caveats": ["The static permittivity is too unsure to count as a result. A vibration at Γ is imaginary, at 74i cm⁻¹, so in B3LYP the crystal would distort, unless zero-point motion or heat holds it."]}}, "run_times": {"this_calculation": ["Our DFT code, B3LYP DFPT Γ-point phonons with their ground state (10 atoms, 4×4×4 k-mesh): 3.3 min on 16 vCPUs (AMD EPYC).", "Our DFT code, B3LYP single point (10 atoms, 16 k-points): 4 s on 16 vCPUs (AMD EPYC).", "Our DFT code, B3LYP DFPT permittivity and Born charges with their ground state, 2 runs (10 atoms): 15 s (16 k-points) and 43 s (4×4×4 k-mesh) on 16 vCPUs (AMD EPYC).", "Together these used 69 vCPU-minutes."]}}